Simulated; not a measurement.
{"formula": "Hf4Pd2In5", "space_group": "P2/m", "property": "plasma frequency and Fermi velocity", "method": {"name": "r²SCAN", "program": "The DFT code and BoltzTraP2 26.3.1", "known_error": "In our tests on 28 metals, its plasma frequencies missed the measured ones by 13% in the median and were mostly too high, most of all in the magnets Fe and FeSn, at 1.7 and 2.6 times the measured."}, "notes": ["BoltzTraP2 interpolated the bands from 1796 irreducible k-points. The sums over the Fermi surface are at 300 K, without spin–orbit coupling. The plasma frequency is Drude's, unscreened. All electrons are taken to have one mean free path λ, which isn't calculated. Correlations that make electrons heavier are left out."], "structure": {"cell": {"a": 7.564, "b": 3.259, "c": 9.328, "beta": 93.76}, "sites": [["Hf", "2m", 0.2776, 0, 0.5667], ["Hf", "2m", 0.3094, 0, 0.139], ["Pd", "2n", 0.4211, 0.5, 0.3647], ["In", "1b", 0, 0.5, 0], ["In", "2n", 0.0396, 0.5, 0.329], ["In", "2n", 0.3425, 0.5, 0.8586]], "relaxed_in": "r²SCAN", "starting_structure": "a calculated one from the Alexandria database"}, "values": {"plasma_frequency_eV": 3.04, "rms_fermi_velocity_1e5_m_per_s": 3.81, "resistivity_times_mean_free_path_1e-16_ohm_m2": 23.0, "lowest_plasma_frequency_eV": 2.37, "highest_plasma_frequency_eV": 3.92, "resistivity_times_mean_free_path_along_best_axis_1e-16_ohm_m2": 15.2, "resistivity_times_mean_free_path_along_worst_axis_1e-16_ohm_m2": 34.1}, "ground_state": {"method": "r²SCAN", "program": "dft", "energy_above_hull_meV_per_atom": 38, "magnetic_order": "none"}, "notes_on_the_results": {"notes": ["The plasma frequency is 3.92 eV along b, 2.60 at 2° from a and 2.37 at 2° from the normal to the ab plane, with a root mean square of 3.04. On their own k-mesh, these sums have 0.51 states per eV and atom at the Fermi level.", "The resistivity times λ is 15.2 × 10⁻¹⁶ Ω m² along b, 28.2 at 8° from a and 34.1 at 8° from the normal to the ab plane, with a harmonic mean of 23.0."]}, "run_times": {"this_property": ["r²SCAN single point with band energies, 8 runs (11 atoms, 192 k-points): from 11 s (bands at 95 k-points) to 45 s (bands at 898 k-points) on 16 vCPUs (AMD EPYC), summing to 3.6 min.", "BoltzTraP2, band interpolation and Boltzmann transport, 4 runs (11 atoms): from 3 s (6 bands, 95 irreducible k-points) to 12 s (7 bands, 1,796 irreducible k-points) on 4 vCPUs (AMD EPYC), summing to 22 s.", "Together these used 59 vCPU-minutes."]}}